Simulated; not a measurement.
{"title": "On LiF(100), Zn(C₂H₅)₂ hands one C₂H₅ to one Li atom, and leaves with one of the surface's halogen atoms", "sort": "barrier of a ligand exchange", "process": "A model of a step in thermal atomic layer etching. Materials and reagents are varied systematically, so this pair needn't be a known or workable etch.", "equation": "F* + Zn(C₂H₅)₂ → C₂H₅* + ZnF(C₂H₅)", "notation": "A star marks what is bound to the surface. Each gas is the one written molecule, though some would condense or form dimers, as those of Al and Ga do strongly.", "surface": "LiF(100). The reacting atom is one of the top Li atoms, chosen for its low coordination. It starts with 5 F as neighbours, of which no F is terminal. Only paths that hand the ligand to that atom were searched.", "series": [{"series": "On fluorides and fluorinated surfaces, Zn(C₂H₅)₂ hands one C₂H₅ to a metal atom, and leaves with one of the surface's halogen atoms", "what_changes": "the surface", "here": "LiF(100)"}, {"series": "On LiF(100), ZnL₂ hands one L to one Li atom, and leaves with one of the surface's halogen atoms", "what_changes": "the ligand L", "here": "C₂H₅"}], "method": {"slab": "The slab was cut from the crystal, at r²SCAN+rVV10's lattice, as a stoichiometric and nonpolar one whose ending the learned potential PET-MAD chose. Both its sides were relaxed in r²SCAN+rVV10 before its lowest atoms were held. For this record DFT relaxed all but the 60 held atoms of the slab's 150 (Li₇₅F₇₅), in a periodic cell of 11.58 by 11.58 Å at 118° (1.18 nm²) that is 25 Å high.", "dft": "Plane-wave PAW DFT, with a cutoff of 570 eV (around which the plane waves fade out), the Γ point alone, Gaussian smearing of 0.02 eV and a dipole correction. Each gas is one molecule in a box, at the same cutoff. Structures were converged on r²SCAN+rVV10's own forces, to 0.03 eV/Å unless a doubt says otherwise, by our optimiser, in which a learned potential only chooses the next point. Each energy is then a single point with a search for lower electronic states, magnetic ones included. The values in HSE06-D3(BJ), rev-vdW-DF2, RPBE and ωB97M-V are such single points on r²SCAN+rVV10's structures, and not those methods' own minima or saddles. RPBE has no dispersion term, so can put a state that dispersion binds, as it does a large adsorbed molecule, far too high.", "search": "Paths were searched with the potential PET-MAD (PET-MAD-S 1.6, learned from r²SCAN without spin), with D3(BJ) added. From 32 choices of reacting atoms it relaxed 204 poses with the bonds half made, tried to climb from 41 of them to saddles, and drove the bonds from 20 other starts, and found 23 paths, repeats included. The choices were of these sorts: Zn goes to a bridging F of the same Li atom; Zn goes to a bridging F that isn't bonded to that Li atom. One of the lowest paths was then tried in DFT. A lower path, or another reaction altogether, may exist. Any barrier between the gas and the path's start wasn't searched for in DFT. Where a path's products lie above its saddle, it was ranked mostly by their energy in the potential. The potential also searched for deeper bound states, from about 30 starts in which the ligand had already passed. In r²SCAN+rVV10, none had a rise to the products over 0.1 eV above the path's largest.", "warnings": "The optimiser's points go through the program's interface for dynamics, which can warn of a trajectory's energy whenever the search jumps to an unrelated structure. A real change of electronic state at a given structure shows against its single point, and is then listed as a doubt."}, "known_errors": ["This sort missed our check against the temperatures at which chlorosilanes begin to exchange Cl for F on fluoride powders, which tests only an order. Over 14 cases, the path's highest point over the free reagent in r²SCAN+rVV10 put 16 of 22 like pairs (73%) in the measured order, where the mark was 75% and chance gives 50%. No other reagent or sort of surface was tested. Si(CH₃)₄, which doesn't react, lay above SiCl₄ on 5 of the 5 fluorides that have both values, where the mark was 5 of 6. No single step's measured barrier was found.", "A search with twice the effort and another seed led DFT to a highest saddle or a product over 0.1 eV lower in 8 of 28 repeated cases (by up to 1.19 eV), and to another sort of outcome in 3. On bare oxides alone, it found a lower one in 4 of 7. A finer k-mesh changed 14 cases' energies by 0.003 eV on average (0.4% of their mean size), and by at most 0.01.", "Molecules and crystals passed our check of the changes between like cases, against measured or tabulated enthalpies, which include the vibrations that these energies lack. r²SCAN+rVV10's mean errors, with their shares of the enthalpies' mean size, were 0.17 eV (5%) for 19 sublimations of halides, 0.10 eV (9%) for 13 gaseous dimers and adducts, 0.31 eV (33%) for 9 gas reactions that each exchange two to four F for Cl (half of it from InF₃ alone) and 0.33 eV (35%) for 4 reactions that form gaseous acetylacetonates. In the first two groups its values mostly lie above the enthalpies. On r²SCAN+rVV10's structures the four shares were 4, 8, 50 and 52% in HSE06-D3(BJ); 11, 10, 39 and 46% in rev-vdW-DF2; 43, 42, 41 and 53% in RPBE; 4, 5, 35 and 24% in ωB97M-V.", "Energies are electronic ones, extrapolated to no smearing, with no zero-point, thermal or entropy terms and no spin–orbit coupling. They hold for this slab and coverage, and the slab's size wasn't varied for this case."], "doubts": ["Some of these results are doubtful; see the notes after them."], "reacting_bonds": {"site_and_mechanism": "Zn goes to a bridging F of the same Li atom", "bonds_to_form": ["C152–Li52", "Zn151–F129"], "bonds_to_break": ["Zn151–C152"], "bonds_free_to_break_or_stay": ["F129–Li52"]}, "outcome": "No saddle was found on this path. The atoms were dragged into the product's bonding, and fell out of it when they were let go. So as far as it was followed, the step needs only the rise to the products apart. The rest of the way to the gas wasn't calculated.", "values": [{"quantity": "rise with no saddle", "definition": "The energy of the products apart less that of the path's start. r²SCAN+rVV10 found no saddle on the way. The other methods didn't test for one.", "eV": {"r²SCAN+rVV10": 3.05, "HSE06-D3(BJ)": 3.13, "rev-vdW-DF2": 2.85, "RPBE": 2.25, "ωB97M-V": 2.99}, "agreement": "The slab's 4 methods with dispersion span 0.28 eV, or 9% of r²SCAN+rVV10's value."}, {"quantity": "largest rise", "definition": "Each method's own largest rise from one state to a later one, between the reactants and the products, among the states that it calculated. In r²SCAN+rVV10 it's from the path's start to the products apart.", "eV": {"r²SCAN+rVV10": 3.05, "HSE06-D3(BJ)": 3.13, "rev-vdW-DF2": 2.85, "RPBE": 2.66, "ωB97M-V": 2.99}, "agreement": "The slab's 4 methods with dispersion span 0.28 eV, or 9% of r²SCAN+rVV10's value."}, {"quantity": "adsorption energy", "definition": "The energy of the path's start less that of the reactants apart. It's negative where the gas binds, before it reacts. Only places near the reacting sites were searched.", "eV": {"r²SCAN+rVV10": -0.51, "HSE06-D3(BJ)": -0.72, "rev-vdW-DF2": -0.33, "RPBE": 0.41, "ωB97M-V": -0.47}, "agreement": "The slab's 4 methods with dispersion agree on the sign, and span 0.39 eV, or 76% of r²SCAN+rVV10's value. RPBE, without dispersion, has the opposite sign to r²SCAN+rVV10."}, {"quantity": "reaction energy", "definition": "The energy of the products apart less that of the reactants apart. It's negative where the step releases energy. The surface after was relaxed from this path's end, and may not be in its lowest form.", "eV": {"r²SCAN+rVV10": 2.53, "HSE06-D3(BJ)": 2.41, "rev-vdW-DF2": 2.52, "RPBE": 2.66, "ωB97M-V": 2.52}, "agreement": "The slab's 4 methods with dispersion agree on the sign, and span 0.12 eV, or 5% of r²SCAN+rVV10's value. RPBE, without dispersion, has the same sign as r²SCAN+rVV10."}], "notes": ["DFT also converged a saddle of a proposed path, at +1.63 eV from the reactants apart, which isn't on the path that is given."], "states": {"about": "All of these are r²SCAN+rVV10's, unless a key names another method. An atom's number is its place in the cell, and a bonded neighbour is any atom within about 1.3 times the sum of the covalent radii, which at a saddle can be a mere contact. Energies count from the surface before the step, with any arriving gas far away. Stiff vibrations are the harmonic ones above 1300 cm⁻¹, of the atoms around the reacting bonds alone. A slab's gap and edges are those of the whole thin slab at its k-points, surface states and underside included, so they aren't the material's own. Where a molecule has no bound empty level, its LUMO is a state of its box. The dipole is the whole cell's, and is positive where its positive end is on top.", "in_order": [{"state": "the surface before the step", "is": "a minimum", "lengths_Å": {"F129–Li52": 1.99}, "bonded_neighbours_Å": {"Li52": "F110 1.95, F129 1.99, F124 1.99, F122 1.99, F123 1.99", "F129": "Li52 1.99, Li62 1.99, Li61 1.99, Li58 1.99, Li60 2.00"}, "bader_charges_e": {"Li52": 0.92, "F129": -0.91}, "gap_eV": {"r²SCAN+rVV10": 7.77, "HSE06-D3(BJ)": 8.75}, "band_edges_from_the_vacuum_eV": {"r²SCAN+rVV10": {"highest_filled": -8.18, "lowest_empty": -0.41}, "HSE06-D3(BJ)": {"highest_filled": -9.27, "lowest_empty": -0.53}}, "dipole_e_Å": -0.02}, {"state": "the arriving gas", "is": "a molecule of ZnC₄H₁₀", "lengths_Å": {"Zn151–C152": 1.93}, "stiff_vibrations_per_cm": [1446, 3006, 3038], "bonded_neighbours_Å": {"Zn151": "C152 1.93, C159 1.93", "C152": "H154 1.10, H155 1.10, C153 1.53, Zn151 1.93"}, "bader_charges_e": {"Zn151": 0.78, "C152": -0.31}, "homo_lumo_gap_eV": {"r²SCAN+rVV10": 5.2, "HSE06-D3(BJ)": 5.56}}, {"state": "the path's start", "is": "a minimum", "energy_eV": -0.51, "lengths_Å": {"C152–Li52": 4.34, "Zn151–F129": 3.13, "Zn151–C152": 1.94, "F129–Li52": 2.0}, "stiff_vibrations_per_cm": [1451, 3000, 3057], "bonded_neighbours_Å": {"Li52": "F110 1.96, F124 1.98, F122 1.98, F123 1.99, F129 2.00", "F129": "Li61 2.00, Li58 2.00, Li52 2.00, Li62 2.01, Li60 2.04", "Zn151": "C159 1.94, C152 1.94, Li62 3.05, Li61 3.06", "C152": "H155 1.09, H154 1.10, C153 1.53, Zn151 1.94"}, "bader_charges_e": {"Li52": 0.92, "F129": -0.92, "Zn151": 0.81, "C152": -0.31, "sum over the atoms from the gas": -0.01}, "gap_eV": {"r²SCAN+rVV10": 4.94, "HSE06-D3(BJ)": 5.38}, "dipole_e_Å": -0.1, "other_bonds_since_the_reactants": "Li61–Zn151 and Li62–Zn151 formed"}, {"state": "the path's end", "is": "no minimum, but the point to which the atoms were dragged", "energy_eV": 0.68, "lengths_Å": {"C152–Li52": 2.27, "Zn151–F129": 2.0, "Zn151–C152": 2.55, "F129–Li52": 2.16}, "other_bonds_since_the_reactants": "Li52–H155 formed"}, {"state": "the surface after the step", "is": "a minimum", "lengths_Å": {"C152–Li52": 2.37}, "stiff_vibrations_per_cm": [1509, 2899, 2921], "bonded_neighbours_Å": {"Li52": "F124 1.95, F110 1.97, F123 1.98, F122 2.05, H155 2.02, C152 2.37", "C152": "H155 1.11, H154 1.11, C153 1.55, Li62 2.31, Li52 2.37, Li61 2.38, Li58 2.43"}, "bader_charges_e": {"Li52": 0.91, "C152": -0.58}, "gap_eV": {"r²SCAN+rVV10": 4.05, "HSE06-D3(BJ)": 4.51}, "band_edges_from_the_vacuum_eV": {"r²SCAN+rVV10": {"highest_filled": -4.71, "lowest_empty": -0.66}, "HSE06-D3(BJ)": {"highest_filled": -5.28, "lowest_empty": -0.77}}, "dipole_e_Å": -0.18, "other_bonds_since_the_reactants": "Li52–H155, Li58–C152, Li61–C152, Li61–H154, Li62–C152 and Li62–C153 formed"}, {"state": "the leaving gas", "is": "a molecule of ZnC₂H₅F", "lengths_Å": {"Zn151–F129": 1.74}, "bonded_neighbours_Å": {"F129": "Zn151 1.74", "Zn151": "F129 1.74, C159 1.90"}, "bader_charges_e": {"F129": -0.73, "Zn151": 0.99}, "homo_lumo_gap_eV": {"r²SCAN+rVV10": 6.2, "HSE06-D3(BJ)": 6.71}}]}, "structures": {"about": "Positions in Å of the reacting groups and the atoms that hold them, with the vacuum along +z. The minima and saddles are r²SCAN+rVV10's. The slab is periodic in its plane, so two bonded atoms may be printed a cell apart.", "the path's start": "Li52 5.80 5.79 13.94; Li58 5.11 8.52 13.94; Li60 4.08 6.81 12.00; Li61 2.38 7.87 13.95; Li62 3.08 5.08 13.95; F110 5.79 5.80 11.99; F122 6.81 7.49 14.00; F123 4.78 4.08 13.97; F124 7.50 4.77 13.99; F129 4.07 6.81 14.04; Zn151 2.34 6.38 16.61; C152 2.83 4.52 16.85; C153 1.63 3.60 17.12; H154 3.50 4.49 17.71; H155 3.43 4.13 16.02; H156 1.08 3.90 18.01; H157 1.94 2.56 17.26; H158 0.91 3.60 16.29; C159 1.83 8.24 16.84; C160 0.33 8.44 17.07; H161 2.17 8.87 16.01; H162 2.39 8.60 17.71; H163 -0.01 7.93 17.98; H164 -0.28 8.06 16.25; H165 0.07 9.50 17.19", "the surface after the step": "Li52 5.81 5.74 13.98; Li58 5.15 8.57 14.00; Li60 4.09 6.81 11.90; Li61 2.34 7.83 13.99; Li62 3.06 5.10 14.03; F110 5.77 5.81 12.01; F122 6.84 7.52 13.96; F123 4.79 4.04 13.95; F124 7.50 4.77 13.99; C152 4.08 6.78 15.23; C153 3.44 5.80 16.24; H154 3.73 7.78 15.55; H155 5.14 6.84 15.54; H156 2.35 5.77 16.14; H157 3.64 6.04 17.29; H158 3.79 4.77 16.10"}, "notes_on_the_results": {"doubts": ["The path was followed only to where the leaving halogen is still bonded to the surface, so a saddle may follow, and the rise may be larger."]}, "run_times": ["search for a molecule's low forms with the learned potential OrbMol-v2, 2 runs (9 to 15 atoms): 17 to 43 s each on 8 vCPUs (AMD EPYC, Intel Xeon).", "search for the step's paths with the learned potential PET-MAD and D3(BJ) (165 atoms): 4,782 s on 16 vCPUs (AMD EPYC).", "r²SCAN+rVV10 relaxation, with the learned potential PET-MAD choosing the steps, 11 runs (150 to 165 atoms): 24 to 161 s each on 16 vCPUs (AMD EPYC, Intel Xeon).", "r²SCAN+rVV10 single point, with a search for lower electronic states, 13 runs (150 to 165 atoms): 33 to 105 s each on 16 vCPUs (AMD EPYC, Intel Xeon, Intel Xeon 6975P-C).", "r²SCAN+rVV10 relaxation of a molecule in the DFT code, with the learned potential PET-MAD choosing the steps, 3 runs (9 to 15 atoms): 16 to 74 s each on 8 vCPUs (AMD EPYC, Intel Xeon).", "r²SCAN+rVV10 single point of a molecule in the DFT code, with a search for lower electronic states, 5 runs (9 to 15 atoms): 19 to 74 s each on 8 vCPUs (AMD EPYC, Intel Xeon).", "r²SCAN+rVV10 search for saddles and their ends in the DFT code, with the learned potential PET-MAD choosing the steps (165 atoms): 1,860 s on 16 vCPUs (Intel Xeon).", "rev-vdW-DF2 single point of a molecule in the DFT code, with a search for lower electronic states, 4 runs (9 to 15 atoms): 15 to 61 s each on 8 vCPUs (AMD EPYC, Intel Xeon).", "RPBE single point of a molecule in the DFT code, with a search for lower electronic states, 4 runs (9 to 15 atoms): 15 to 46 s each on 8 vCPUs (AMD EPYC, Intel Xeon).", "HSE06-D3(BJ) single point of a molecule in the DFT code, with a search for lower electronic states, 2 runs (9 to 15 atoms): 31 to 109 s each on 8 vCPUs (AMD EPYC, Intel Xeon).", "ωB97M-V single point of a molecule in the DFT code, with a search for lower electronic states, 2 runs (9 to 15 atoms): 73 to 236 s each on 8 vCPUs (AMD EPYC, Intel Xeon).", "rev-vdW-DF2 single point, with a search for lower electronic states, 3 runs (150 to 156 atoms): 28 to 106 s each on 16 vCPUs (AMD EPYC, Intel Xeon).", "RPBE single point, with a search for lower electronic states, 3 runs (150 to 156 atoms): 17 to 42 s each on 16 vCPUs (AMD EPYC, Intel Xeon).", "HSE06-D3(BJ) single point, with a search for lower electronic states, 2 runs (150 to 156 atoms): 13 to 15 s each on one H100.", "ωB97M-V single point, with a search for lower electronic states, 2 runs (150 to 156 atoms): 19 to 25 s each on one H100.", "rev-vdW-DF2 single points on 2 structures in the DFT code, with a search for lower electronic states (165 atoms): 84 s on 16 vCPUs (Intel Xeon).", "RPBE single points on 2 structures in the DFT code, with a search for lower electronic states (165 atoms): 78 s on 16 vCPUs (Intel Xeon 6975P-C).", "HSE06-D3(BJ) single points on 2 structures in the DFT code, with a search for lower electronic states (165 atoms): 31 s on one H100.", "ωB97M-V single points on 2 structures in the DFT code, with a search for lower electronic states (165 atoms): 47 s on one H100.", "r²SCAN+rVV10 force constants by finite differences in the DFT code, 3 runs (150 to 165 atoms): 420 to 788 s each on 16 vCPUs (AMD EPYC, AMD EPYC 9755).", "r²SCAN+rVV10 force constants by finite differences in the DFT code, 2 runs (9 to 15 atoms): 76 to 230 s each on 8 vCPUs (AMD EPYC).", "search for bound states with the learned potential PET-MAD and D3(BJ) (165 atoms): 323 s on 16 vCPUs (AMD EPYC).", "HSE06-D3(BJ) single point, with a search for lower electronic states (150 atoms): 21 s on one H200.", "ωB97M-V single point, with a search for lower electronic states (150 atoms): 25 s on one H200.", "search for low forms with the learned potential PET-MAD and D3(BJ) (156 atoms): 2,401 s on 16 vCPUs (AMD EPYC).", "r²SCAN+rVV10 relaxation of a molecule in the DFT code, with the learned potential OrbMol-v2 choosing the steps, 2 runs (9 to 15 atoms): 21 s each on 16 vCPUs (AMD EPYC).", "HSE06-D3(BJ) single point of a molecule in the DFT code, with a search for lower electronic states, 2 runs (9 to 15 atoms): 10 to 13 s each on one H200.", "ωB97M-V single point of a molecule in the DFT code, with a search for lower electronic states, 2 runs (9 to 15 atoms): 15 to 20 s each on one H200."]}